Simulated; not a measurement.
{"subject": "A step of wet etching: the Si–Ge bond of Si(OH)₃–Ge(SiH₃)₃, attacked in water by F⁻, with 3 further water molecules", "context": "The cluster is a free molecule that stands for one site of SiGe, with no lattice to hold it. The etchant is met in ammonium fluoride and buffered HF. Clusters and etchants are crossed systematically, so this needn't be a workable etch, and one step's rate isn't a film's etch rate.", "cluster_smiles": "O[Si:1](O)(O)[Ge:2]([SiH3])([SiH3])[SiH3]", "etchant_smiles": "[F-:3]", "numbered_atoms": "1 is the centre, 2 leaves it, and 3 or an atom like it attacks. Protons on N, O, S and halogens are free to move, so the names are of the starting forms.", "total_charge": -1, "method": {"search": "A learned potential (OrbMol-v2), with a correction for the solvent that we fitted to DFT, searched at random for the complexes, intermediates and saddles, with protons passing directly or by way of the other molecules. It kept only paths on which the named etchant breaks the named bond, though a water may bind the centre too, and which leave the cluster's other bonds whole. So an attack by another of the molecules, on another bond or on a capping group may be faster. Most of that search ran on a quicker network that we taught to copy the potential, which then refined the lowest. All structures are closed shells, so no path by way of radicals, or of the solid's own electrons and holes, was searched.", "structures_and_vibrations": "B3LYP-D4 in PySCF, in a C-PCM continuum of water with SMD's radii (but at least 2 Å for metals), then converged the lowest candidates, followed each saddle downhill to both its ends by relaxations in short steps, and gave the vibrations, by differences of its forces. Its basis is def2-SVP on H to F, and def2-TZVP on heavier atoms without the main groups' f functions, with diffuse functions on N, chalcogens and halogens. Every structure, vibration and energy here is from DFT or beyond. ", "energies": "Final energies are single points by PySCF, in the def2-TZVPD basis with density fitting, in SMD's continuum of water at 25 °C, with SMD18's radii for Br and I and at least 2 Å for each metal. Elements past Kr have def2's scalar-relativistic core potentials, and there is no other relativity, no spin–orbit coupling and no counterpoise correction. The second continuum is C-PCM, with 1.2 times the van der Waals radii (1.32 Å for H, and at least 2.4 Å for metals) and no surface tensions. The values in a vacuum are on the same structures. There most ions with two or more negative charges don't bind their last electrons, which only the basis holds in. CCSD(T) is a composite estimate of its basis limit in a vacuum, with ωB97M-V's solvation energy added: Hartree–Fock in quadruple zeta, MP2's correlation extrapolated from triple and quadruple zeta (both by PySCF), and Psi4's DLPNO-CCSD(T) less its local MP2 in triple zeta, with its normal cut-offs, but for a tight one on pairs and looser ones on triples. The bases are jun-cc-pV(n+d)Z for H, B to F and Al to Cl, cc-pwCVnZ for the d block, and aug-cc-pwCVnZ less its highest diffuse shell for the heavier p block, with core potentials from Cu on. The d block's outer cores and the heavier p block's d shells are correlated, and other cores are frozen. On 14 small reactions of ours, the local approximation was 0.014 eV (0.6% of their mean size) from canonical CCSD(T) on average, and at most 0.04 eV (3%), and bound every complex a little too weakly.", "charges_and_bond_orders": "Charges, Wiberg's bond orders (both in intrinsic atomic orbitals) and frontier levels are ωB97M-V's in SMD. Atoms are numbered by their lines in that point's own structure, and angles are in degrees.", "free_energies": "A free energy adds to each method's energy the zero-point and thermal terms of a rigid rotor and harmonic oscillator, with Grimme's free-rotor entropy for soft modes, at 1 mol/L. Each state is the lowest arrangement that was found for it, with no symmetry number or entropy of conformers, so values are for one bond. Changes of conformer and of hydrogen bonds, the moves of protons away from an intermediate's centre or within the reactants' and products' complexes, and a metal's uptake of water are all taken to be fast.", "barriers_and_rates": "The barrier is the largest rise in free energy along the path, from the separate reactants, their complex, or any intermediate that is reached before that rise's top. B3LYP-D4, with estimated thermal terms, judges which minima off the path are so reached. But where such a minimum seemed deep enough to raise the barrier, and its way in lay within about 30 kJ/mol of that top, ωB97M-V at 25 °C settles it for all methods. Every method's barrier is along the path that is lowest by ωB97M-V, which needn't be its own lowest. Rates are Eyring's, with no tunnelling or recrossing. The continuum is that of pure water at 25 °C at every temperature, which is a rough stand-in for a hot or concentrated bath, and its own entropy is counted in the energy. Bringing molecules together costs a gas's entropy here, so a barrier from the separate reactants probably grows too fast with temperature, by roughly 15 kJ/mol in 100 K, and these rates give no reliable activation energy."}, "known_errors": "These calculations missed their check against measurements, in every method. On 31 measured rates of molecules in water, ωB97M-V's barriers are 13 kJ/mol (17%) off on average, which is over a hundredfold in rate. It orders 49 of 53 clearly different pairs of molecules' rates rightly, but its differences are about as far off as the measured ones are large. Against 19 etch rates of Si, Ge and their compounds, each taken as one site's barrier, it's 27 kJ/mol (30%) off, and orders only 16 of 21 clear pairs rightly, so it doesn't predict selectivities. Its 22 activation energies are 30 kJ/mol (51%) too low on average. No molecule tested an oxidation, fluoride's attack on Si, or any bond of Si or Ge but Si–O, and nothing tested HfO₂, ZrO₂, a low-k film or any III–V compound but AlN. For bonds of Ge, ωB97M-V rightly makes SiGe slower than Si in TMAH, but with a barrier 40 kJ/mol (46%) too high. That of Ge in H₂O₂ is 57 (83%) too high, which wrongly makes it slower than Si there, though it really etches far faster. In our own tests, three new searches in place of the one, with an earlier and less thorough way of following them up, moved 102 barriers by 4 kJ/mol (6%) on average, 13 of them by over 10, and by at most 26. Converging and vibrating the structures again in a triple-zeta basis on every atom moved 21 smaller cases' barriers by 1.2 kJ/mol (1.4%) on average, and by at most 4. The forces leave out the grid's response. Adding it, on a finer grid, moved 34 structures' free energies by 0.3 kJ/mol on average (0.4% of a typical barrier), and by at most 3.", "separate_reactants": {"about": "The zero of every level is the cluster alone at 1 mol/L, and the etchant together with its waters at 1 mol/L, each in the continuum.", "cluster": {"centre": "Si2", "centre's_charge": 1.62, "centre's_neighbours": [{"atoms": "Si2–Ge5", "group": "Ge(Si)(Si)(Si), which leaves", "length_ang": 2.378, "bond_order": 0.87, "charge": -0.4}, {"atoms": "Si2–O1", "group": "OH", "length_ang": 1.648, "bond_order": 0.77, "charge": -0.91, "hydrogen_bonds_accepted": 0, "angle_from_the_leaving_atom": 105}, {"atoms": "Si2–O3", "group": "OH", "length_ang": 1.648, "bond_order": 0.75, "charge": -0.91, "hydrogen_bonds_accepted": 0, "angle_from_the_leaving_atom": 114}, {"atoms": "Si2–O4", "group": "OH", "length_ang": 1.648, "bond_order": 0.75, "charge": -0.91, "hydrogen_bonds_accepted": 0, "angle_from_the_leaving_atom": 114}], "highest_filled_eV": -9.529, "lowest_empty_eV": 0.703, "imaginary_modes_counted_as_real_per_cm": ["34i"]}, "etchant_with_its_waters": {"molecules": "F⁻ + 3 H₂O", "highest_filled_eV": -11.043, "imaginary_modes_counted_as_real_per_cm": ["44i"]}}, "mechanism": "associative: the centre takes a new group, and the bond breaks afterwards", "lowest_path_found": [{"point": "the reactants' complex", "molecules": "GeSi₄H₁₂O₃ + F⁻ + 3 H₂O", "free_energy_at_25_C_kJ_per_mol": {"ωB97M-V": 14.7, "PBE0-D3(BJ)": 10.7, "r²SCAN-D4": 4.7, "LC-ωPBE-D3(BJ)": 19.6, "ωB97M-V in C-PCM": 4.9}, "energy_without_thermal_terms_by_ωB97M-V_kJ_per_mol": -61.0, "centre": "Si2", "centre's_charge": 1.6, "centre's_neighbours": [{"atoms": "Si2–Ge5", "group": "Ge(Si)(Si)(Si), which leaves", "length_ang": 2.38, "bond_order": 0.85, "charge": -0.39}, {"atoms": "Si2–O1", "group": "OH", "length_ang": 1.642, "bond_order": 0.77, "charge": -0.94, "hydrogen_bonds_accepted": 0, "angle_from_the_leaving_atom": 106}, {"atoms": "Si2–O3", "group": "OH", "length_ang": 1.638, "bond_order": 0.79, "charge": -0.95, "hydrogen_bonds_accepted": 0, "angle_from_the_leaving_atom": 108}, {"atoms": "Si2–O4", "group": "OH", "length_ang": 1.648, "bond_order": 0.75, "charge": -0.94, "hydrogen_bonds_accepted": 0, "angle_from_the_leaving_atom": 111}]}, {"point": "saddle 1", "what": "Between the two ends of its descents, Si2–F9 forms.", "unstable_mode_per_cm": "151i", "that_mode_mostly_changes": ["Si2–F9"], "free_energy_at_25_C_kJ_per_mol": {"ωB97M-V": 37.2, "PBE0-D3(BJ)": 43.3, "r²SCAN-D4": 36.1, "LC-ωPBE-D3(BJ)": 45.7, "ωB97M-V in C-PCM": 39.4}, "energy_without_thermal_terms_by_ωB97M-V_kJ_per_mol": -45.3, "centre": "Si2", "centre's_charge": 1.62, "centre's_neighbours": [{"atoms": "Si2–Ge5", "group": "Ge(Si)(Si)(Si), which leaves", "length_ang": 2.384, "bond_order": 0.83, "charge": -0.38}, {"atoms": "Si2–O1", "group": "OH", "length_ang": 1.679, "bond_order": 0.68, "charge": -0.88, "hydrogen_bonds_accepted": 1, "angle_from_the_leaving_atom": 116}, {"atoms": "Si2–O3", "group": "OH", "length_ang": 1.661, "bond_order": 0.74, "charge": -0.91, "hydrogen_bonds_accepted": 0, "angle_from_the_leaving_atom": 118}, {"atoms": "Si2–O4", "group": "OH", "length_ang": 1.674, "bond_order": 0.69, "charge": -0.95, "hydrogen_bonds_accepted": 0, "angle_from_the_leaving_atom": 104}, {"atoms": "Si2–F9", "group": "F", "length_ang": 2.244, "bond_order": 0.2, "charge": -0.71, "hydrogen_bonds_accepted": 1, "angle_from_the_leaving_atom": 81}]}, {"point": "intermediate 1", "what": "an adduct", "molecules": "GeSi₄H₁₂O₃F⁻ + 3 H₂O", "free_energy_at_25_C_kJ_per_mol": {"ωB97M-V": 17.5, "PBE0-D3(BJ)": 25.5, "r²SCAN-D4": 18.7, "LC-ωPBE-D3(BJ)": 27.4, "ωB97M-V in C-PCM": 20.4}, "energy_without_thermal_terms_by_ωB97M-V_kJ_per_mol": -63.7, "centre": "Si2", "centre's_charge": 1.63, "centre's_neighbours": [{"atoms": "Si2–Ge5", "group": "Ge(Si)(Si)(Si), which leaves", "length_ang": 2.407, "bond_order": 0.8, "charge": -0.38}, {"atoms": "Si2–O1", "group": "OH", "length_ang": 1.744, "bond_order": 0.58, "charge": -0.9, "hydrogen_bonds_accepted": 1, "angle_from_the_leaving_atom": 91}, {"atoms": "Si2–O3", "group": "OH", "length_ang": 1.694, "bond_order": 0.68, "charge": -0.88, "hydrogen_bonds_accepted": 1, "angle_from_the_leaving_atom": 122}, {"atoms": "Si2–O4", "group": "OH", "length_ang": 1.683, "bond_order": 0.71, "charge": -0.92, "hydrogen_bonds_accepted": 0, "angle_from_the_leaving_atom": 121}, {"atoms": "Si2–F9", "group": "F", "length_ang": 1.821, "bond_order": 0.4, "charge": -0.64, "hydrogen_bonds_accepted": 1, "angle_from_the_leaving_atom": 86}]}, {"point": "saddle 2", "what": "Between the two ends of its descents, Si2–Ge5 breaks.", "unstable_mode_per_cm": "64i", "that_mode_mostly_changes": ["Si2–Ge5"], "free_energy_at_25_C_kJ_per_mol": {"ωB97M-V": 19.6, "PBE0-D3(BJ)": 23.7, "r²SCAN-D4": 15.7, "LC-ωPBE-D3(BJ)": 44.4, "ωB97M-V in C-PCM": 12.0}, "energy_without_thermal_terms_by_ωB97M-V_kJ_per_mol": -59.9, "centre": "Si2", "centre's_charge": 1.83, "centre's_neighbours": [{"atoms": "Si2–Ge5", "group": "Ge(Si)(Si)(Si), which leaves", "length_ang": 2.826, "bond_order": 0.41, "charge": -0.52}, {"atoms": "Si2–O1", "group": "OH", "length_ang": 1.664, "bond_order": 0.72, "charge": -0.91, "hydrogen_bonds_accepted": 0, "angle_from_the_leaving_atom": 88}, {"atoms": "Si2–O3", "group": "OH", "length_ang": 1.653, "bond_order": 0.72, "charge": -0.89, "hydrogen_bonds_accepted": 1, "angle_from_the_leaving_atom": 91}, {"atoms": "Si2–O4", "group": "OH", "length_ang": 1.667, "bond_order": 0.71, "charge": -0.92, "hydrogen_bonds_accepted": 0, "angle_from_the_leaving_atom": 81}, {"atoms": "Si2–F9", "group": "F", "length_ang": 1.675, "bond_order": 0.53, "charge": -0.64, "hydrogen_bonds_accepted": 0, "angle_from_the_leaving_atom": 176}]}, {"point": "intermediate 2", "what": "an intermediate with the bond broken and a new group on the centre", "molecules": "SiH₃O₃F + GeSi₃H₉⁻ + 3 H₂O", "free_energy_at_25_C_kJ_per_mol": {"ωB97M-V": -25.3, "PBE0-D3(BJ)": -23.1, "r²SCAN-D4": -33.2, "LC-ωPBE-D3(BJ)": 3.8, "ωB97M-V in C-PCM": -33.6}, "energy_without_thermal_terms_by_ωB97M-V_kJ_per_mol": -101.5, "centre": "Si2", "centre's_charge": 1.99, "centre's_neighbours": [{"atoms": "Si2–Ge5", "group": "Ge(Si)(Si)(Si), which leaves", "length_ang": 4.261, "bond_order": 0, "charge": -0.62}, {"atoms": "Si2–O1", "group": "OH", "length_ang": 1.622, "bond_order": 0.78, "charge": -0.95, "hydrogen_bonds_accepted": 0, "angle_from_the_leaving_atom": 134}, {"atoms": "Si2–O3", "group": "OH", "length_ang": 1.619, "bond_order": 0.79, "charge": -0.94, "hydrogen_bonds_accepted": 0, "angle_from_the_leaving_atom": 67}, {"atoms": "Si2–O4", "group": "OH", "length_ang": 1.628, "bond_order": 0.77, "charge": -0.92, "hydrogen_bonds_accepted": 0, "angle_from_the_leaving_atom": 46}, {"atoms": "Si2–F9", "group": "F", "length_ang": 1.612, "bond_order": 0.61, "charge": -0.59, "hydrogen_bonds_accepted": 0, "angle_from_the_leaving_atom": 119}]}, {"point": "saddle 3", "what": "Between the two ends of its descents, H15 moves from O4 to Ge5.", "unstable_mode_per_cm": "1275i", "that_mode_mostly_changes": ["O4–H15", "Ge5–H15"], "free_energy_at_25_C_kJ_per_mol": {"ωB97M-V": 4.4, "PBE0-D3(BJ)": 3.1, "r²SCAN-D4": -16.3, "LC-ωPBE-D3(BJ)": 25.1, "ωB97M-V in C-PCM": -2.7}, "energy_without_thermal_terms_by_ωB97M-V_kJ_per_mol": -62.3, "centre": "Si2", "centre's_charge": 1.95, "centre's_neighbours": [{"atoms": "Si2–Ge5", "group": "GeH(Si)(Si)(Si), which leaves", "length_ang": 4.046, "bond_order": 0, "charge": -0.4}, {"atoms": "Si2–O1", "group": "OH", "length_ang": 1.638, "bond_order": 0.75, "charge": -0.95, "hydrogen_bonds_accepted": 0, "angle_from_the_leaving_atom": 153}, {"atoms": "Si2–O3", "group": "OH", "length_ang": 1.639, "bond_order": 0.74, "charge": -0.95, "hydrogen_bonds_accepted": 0, "angle_from_the_leaving_atom": 76}, {"atoms": "Si2–O4", "group": "O", "length_ang": 1.601, "bond_order": 0.88, "charge": -1.03, "hydrogen_bonds_accepted": 2, "angle_from_the_leaving_atom": 44}, {"atoms": "Si2–F9", "group": "F", "length_ang": 1.621, "bond_order": 0.6, "charge": -0.6, "hydrogen_bonds_accepted": 0, "angle_from_the_leaving_atom": 101}], "other_changing_bonds": [{"atoms": "O4–H15", "length_ang": 1.327, "bond_order": 0.32}, {"atoms": "Ge5–H15", "length_ang": 1.766, "bond_order": 0.6}]}, {"point": "the products' complex", "molecules": "SiH₂O₃F⁻ + GeSi₃H₁₀ + 3 H₂O", "free_energy_at_25_C_kJ_per_mol": {"ωB97M-V": -54.3, "PBE0-D3(BJ)": -41.7, "r²SCAN-D4": -57.2, "LC-ωPBE-D3(BJ)": -40.1, "ωB97M-V in C-PCM": -50.5}, "energy_without_thermal_terms_by_ωB97M-V_kJ_per_mol": -123.1, "centre": "Si2", "centre's_charge": 1.92, "centre's_neighbours": [{"atoms": "Si2–Ge5", "group": "GeH(Si)(Si)(Si), which leaves", "length_ang": 4.449, "bond_order": 0, "charge": -0.12}, {"atoms": "Si2–O1", "group": "O", "length_ang": 1.575, "bond_order": 0.99, "charge": -1.09, "hydrogen_bonds_accepted": 2}, {"atoms": "Si2–O3", "group": "OH", "length_ang": 1.654, "bond_order": 0.71, "charge": -0.93, "hydrogen_bonds_accepted": 0}, {"atoms": "Si2–O4", "group": "OH", "length_ang": 1.64, "bond_order": 0.74, "charge": -0.95, "hydrogen_bonds_accepted": 0}, {"atoms": "Si2–F9", "group": "F", "length_ang": 1.635, "bond_order": 0.58, "charge": -0.61, "hydrogen_bonds_accepted": 0}]}], "barrier": {"at_25_C_kJ_per_mol": {"ωB97M-V": 37.2, "PBE0-D3(BJ)": 43.3, "r²SCAN-D4": 36.1, "LC-ωPBE-D3(BJ)": 45.7, "ωB97M-V in C-PCM": 39.4}, "range_over_the_methods_kJ_per_mol": 9.6, "that_range_as_percent_of_ωB97M-V's_barrier": 26, "by_ωB97M-V_it_runs": "from the separate reactants to saddle 1", "its_parts_by_ωB97M-V_kJ_per_mol": {"energy_in_a_vacuum": -131.6, "the_continuum": 86.2, "zero_point_energy": 17.4, "thermal_enthalpy": -5.9, "minus_T_times_entropy": 70.9}, "the_same_rise_by_the_structures'_B3LYP-D4_kJ_per_mol": 51.9}, "rates": [{"celsius": 25, "barrier_by_ωB97M-V_kJ_per_mol": 37.2, "log10_of_the_rate_per_second_with_1_mol_per_L_of_etchant": {"ωB97M-V": 6.3, "PBE0-D3(BJ)": 5.2, "r²SCAN-D4": 6.5, "LC-ωPBE-D3(BJ)": 4.8, "ωB97M-V in C-PCM": 5.9}, "log10_of_the_dilute_rate_constant_from_the_separate_reactants_by_ωB97M-V_L_per_mol_s": 6.3}, {"celsius": 80, "barrier_by_ωB97M-V_kJ_per_mol": 49.5, "log10_of_the_rate_per_second_with_1_mol_per_L_of_etchant": {"ωB97M-V": 5.6, "PBE0-D3(BJ)": 4.7, "r²SCAN-D4": 5.7, "LC-ωPBE-D3(BJ)": 4.3, "ωB97M-V in C-PCM": 5.2}}], "net_reaction": {"about": "That bond's reaction with the neutral reagent, between separate molecules in the continuum with no explicit water, each at 1 mol/L but for water, which is pure. Against eight measured equilibria, ωB97M-V's net reactions are 28 kJ/mol (109%) too favourable for the four in which HF replaces a borate's OH, and 6 (47%) off on average for the rest. Against the NBS tables (Wagman et al., J. Phys. Chem. Ref. Data 11, Suppl. 2, 1982), ωB97M-V in SMD hydrates a lone HF 14 kJ/mol (43%) too weakly, and a water 4 kJ/mol (16%) too strongly, which by itself makes the side with HF too high.", "smiles": "F + O[Si](O)(O)[Ge]([SiH3])([SiH3])[SiH3] >> O[Si](O)(O)F + [SiH3][GeH]([SiH3])[SiH3]", "free_energy_at_25_C_kJ_per_mol": {"ωB97M-V": -133.4, "PBE0-D3(BJ)": -116.8, "r²SCAN-D4": -133.9, "LC-ωPBE-D3(BJ)": -120.8, "CCSD(T)": -132.8, "ωB97M-V in C-PCM": -135.0}, "energy_without_thermal_terms_by_ωB97M-V_kJ_per_mol": -118.1}, "other_saddles_or_held_points": {"about": "These are the structures' own B3LYP-D4 energies, with no thermal terms, above the reactants' complex. None is on the paths above.", "list": [{"between": ["intermediate 2", "an intermediate with the bond broken and a new group on the centre"], "is_a_saddle": true, "energy_kJ_per_mol": 29.2, "changing_bonds_ang": ["Si–O 2.27"]}, {"between": ["the products' complex", "an intermediate with the bond broken and a new group on the centre"], "is_a_saddle": true, "energy_kJ_per_mol": 41.1, "changing_bonds_ang": ["Ge–H 1.80", "O–H 1.29"]}]}, "starts_in_the_search": 9308, "series": ["Si(OH)₃ bound to a larger piece of Si or SiGe, in which what changes is the group that leaves", "Si(OH)₃–Ge(SiH₃)₃ with each etchant"], "structures_ang": {"the separate cluster": ["O 0.688 -0.786 2.591", "Si 1.306 -0.841 1.064", "O 1.676 -2.378 0.600", "O 2.798 -0.146 0.975", "Ge -0.322 0.211 -0.314", "Si -2.354 -1.042 -0.226", "Si -0.700 2.427 0.498", "Si 0.509 0.283 -2.552", "H 1.200 -1.163 3.326", "H 0.960 -3.030 0.549", "H 2.882 0.796 1.188", "H -2.115 -2.440 -0.671", "H -2.881 -1.069 1.163", "H -3.380 -0.432 -1.111", "H -1.266 2.380 1.871", "H -1.651 3.151 -0.385", "H 0.579 3.183 0.537", "H 0.765 -1.093 -3.050", "H 1.781 1.051 -2.602", "H -0.475 0.938 -3.451"], "the reactants' complex": ["O -2.050 -0.329 0.110", "Si -0.446 -0.005 -0.027", "O 0.119 -0.262 -1.543", "O -0.210 1.567 0.411", "Ge 0.671 -1.495 1.456", "Si 0.357 -3.758 0.766", "Si 3.000 -0.971 1.421", "Si -0.161 -1.220 3.676", "F 0.552 1.753 -3.024", "O -3.553 1.065 -1.643", "O 1.739 2.823 -0.991", "O -1.787 2.818 -2.725", "H -2.650 0.164 -0.516", "H 0.287 0.521 -2.159", "H 0.538 2.064 -0.014", "H 0.857 -3.952 -0.621", "H -1.087 -4.114 0.796", "H 1.085 -4.700 1.658", "H 3.557 -1.170 0.056", "H 3.217 0.448 1.809", "H 3.763 -1.831 2.363", "H 0.555 -2.105 4.633", "H 0.014 0.187 4.126", "H -1.610 -1.551 3.734", "H -3.860 0.482 -2.354", "H -2.920 1.694 -2.081", "H 1.631 3.786 -1.006", "H 1.342 2.497 -1.848", "H -0.883 2.421 -2.885", "H -2.067 3.176 -3.580"], "saddle 1": ["O 0.934 1.745 1.373", "Si -0.291 1.707 0.226", "O -0.609 3.122 -0.584", "O -1.628 1.749 1.232", "Ge -0.553 -0.337 -0.972", "Si 0.265 -0.156 -3.203", "Si -2.856 -0.979 -1.028", "Si 0.609 -2.132 0.092", "F 1.506 1.830 -1.112", "O 0.854 -0.048 3.453", "O 3.707 0.487 -0.828", "O -1.811 -0.424 2.942", "H 1.806 1.764 0.945", "H 0.094 3.284 -1.234", "H -1.743 0.977 1.833", "H 1.735 -0.363 -3.273", "H -0.365 -1.183 -4.082", "H -0.057 1.174 -3.785", "H -3.355 -1.296 0.338", "H -3.704 0.114 -1.577", "H -3.072 -2.184 -1.876", "H 2.008 -1.747 0.423", "H 0.667 -3.331 -0.788", "H -0.064 -2.531 1.357", "H 0.966 0.588 2.705", "H 1.455 -0.782 3.254", "H 2.846 0.975 -0.954", "H 3.450 -0.370 -0.460", "H -1.946 -1.224 2.411", "H -0.849 -0.426 3.171"], "intermediate 1": ["O -1.653 -0.678 1.542", "Si -0.515 -1.520 0.523", "O -1.671 -1.787 -0.688", "O -0.295 -2.754 1.646", "Ge 0.947 0.390 0.470", "Si 0.494 1.882 -1.342", "Si 3.209 -0.308 0.148", "Si 0.878 1.713 2.457", "F 0.708 -2.341 -0.548", "O 0.975 -1.860 -3.207", "O -3.107 0.416 -1.640", "O -2.873 1.646 0.885", "H -2.398 -1.227 1.835", "H -1.330 -2.281 -1.448", "H 0.321 -3.437 1.345", "H 1.640 2.807 -1.565", "H -0.710 2.716 -1.089", "H 0.275 1.134 -2.611", "H 3.443 -0.771 -1.247", "H 3.562 -1.428 1.062", "H 4.170 0.799 0.413", "H 1.970 2.726 2.482", "H -0.412 2.446 2.579", "H 1.031 0.864 3.671", "H 0.906 -2.005 -2.239", "H 0.729 -0.930 -3.327", "H -2.611 -0.384 -1.356", "H -3.086 0.979 -0.836", "H -2.224 2.363 0.930", "H -2.373 0.830 1.154"], "saddle 2": ["O 0.587 0.696 -2.552", "Si 1.598 0.523 -1.240", "O 1.317 1.413 0.124", "O 2.679 -0.743 -1.172", "Ge -0.140 -1.502 -0.311", "Si 0.473 -2.563 1.758", "Si -2.518 -1.289 0.002", "Si -0.125 -3.439 -1.744", "F 2.697 1.629 -1.851", "O -0.565 1.260 2.059", "O -1.049 3.960 1.807", "O 1.083 4.138 0.085", "H -0.215 0.157 -2.522", "H 0.600 1.177 0.766", "H 3.576 -0.502 -1.458", "H 1.888 -3.041 1.718", "H -0.347 -3.755 2.133", "H 0.388 -1.629 2.920", "H -3.200 -0.762 -1.218", "H -2.851 -0.316 1.092", "H -3.240 -2.546 0.366", "H 1.260 -3.963 -1.943", "H -0.935 -4.604 -1.274", "H -0.638 -3.118 -3.111", "H -1.372 0.757 1.869", "H -0.833 2.211 2.003", "H -0.328 4.119 1.146", "H -1.872 4.160 1.336", "H 0.852 4.412 -0.815", "H 1.231 3.161 0.025"], "intermediate 2": ["O -3.594 1.754 -0.326", "Si -2.537 0.844 -1.155", "O -1.153 1.588 -1.545", "O -2.317 -0.585 -0.408", "Ge 0.918 -1.394 -0.059", "Si 2.282 -3.216 0.730", "Si 2.725 0.159 -0.421", "Si 0.813 -2.130 -2.355", "F -3.257 0.551 -2.567", "O -0.437 0.885 2.175", "O 0.037 2.940 0.417", "O -3.086 1.676 2.297", "H -3.470 1.772 0.665", "H -0.673 2.114 -0.843", "H -1.388 -0.866 -0.202", "H 1.511 -4.494 0.833", "H 2.809 -2.966 2.108", "H 3.487 -3.553 -0.092", "H 2.308 1.313 -1.276", "H 3.959 -0.385 -1.073", "H 3.203 0.776 0.857", "H -0.046 -3.346 -2.514", "H 0.190 -1.096 -3.237", "H 2.108 -2.483 -3.019", "H -0.205 0.119 1.597", "H 0.081 0.760 2.985", "H -0.021 2.266 1.135", "H 0.985 3.064 0.257", "H -2.145 1.379 2.329", "H -3.086 2.555 2.705"], "saddle 3": ["O -3.420 2.161 -0.116", "Si -2.133 1.461 -0.849", "O -0.781 2.381 -0.739", "O -1.898 -0.054 -0.390", "Ge 0.901 -1.211 -1.003", "Si 2.051 -1.945 0.968", "Si 2.431 0.406 -1.890", "Si 1.175 -3.064 -2.496", "F -2.520 1.564 -2.420", "O -1.269 -0.034 2.235", "O 0.624 1.858 1.538", "O -3.248 1.864 2.595", "H -3.426 2.105 0.874", "H -0.209 2.220 0.056", "H -0.720 -0.576 -0.704", "H 1.250 -2.944 1.735", "H 2.307 -0.807 1.899", "H 3.376 -2.581 0.710", "H 1.909 1.033 -3.140", "H 3.777 -0.144 -2.231", "H 2.667 1.519 -0.924", "H 0.421 -4.266 -2.032", "H 0.667 -2.752 -3.864", "H 2.593 -3.498 -2.665", "H -1.526 -0.203 1.289", "H -1.166 -0.900 2.656", "H 0.081 1.122 1.904", "H 1.489 1.462 1.351", "H -2.545 1.175 2.640", "H -2.859 2.648 3.013"], "the products' complex": ["O 0.770 -0.783 -1.928", "Si 2.285 -0.515 -1.590", "O 2.681 1.055 -1.249", "O 2.924 -1.448 -0.403", "Ge -0.813 1.530 0.863", "Si -1.314 3.402 2.264", "Si -2.831 0.612 -0.031", "Si 0.348 -0.126 2.141", "F 3.246 -0.763 -2.889", "O -0.537 -2.905 -1.185", "O -0.740 1.069 -3.065", "O 1.643 -3.783 0.160", "H -0.160 0.377 -2.628", "H 2.069 1.537 -0.673", "H 2.476 -2.307 -0.189", "H -0.070 3.982 2.836", "H -2.019 4.464 1.498", "H -2.190 2.972 3.386", "H -2.568 -0.656 -0.756", "H -3.763 0.324 1.092", "H -3.493 1.570 -0.954", "H 0.233 -1.467 1.519", "H -0.254 -0.187 3.499", "H 1.785 0.223 2.281", "H -1.262 -2.604 -0.616", "H -0.059 -2.060 -1.473", "H -0.699 1.827 -2.465", "H 0.078 2.035 -0.294", "H 0.773 -3.546 -0.259", "H 1.461 -3.830 1.110"]}, "run_times": ["search by a learned potential (OrbMol-v2) plus a model of solvation (30 atoms): 1,038 s on 32 vCPUs (AMD EPYC).", "convergence of saddles, with the descents to their ends, by B3LYP-D4 in C-PCM water, in PySCF, 5 runs (30 atoms): 833 to 1,270 s each on 16 vCPUs (AMD EPYC).", "relaxation of the lowest candidates by B3LYP-D4 in C-PCM water, in PySCF, 4 runs (30 atoms): 618 to 806 s each on 16 vCPUs (AMD EPYC, Intel Xeon).", "vibrations by B3LYP-D4 in C-PCM water, in PySCF, 7 runs (30 atoms): 634 to 1,025 s each on 32 vCPUs (AMD EPYC, Intel Xeon).", "def2-TZVPD single points in PySCF, in four functionals in SMD water, and in ωB97M-V also in C-PCM and a vacuum, 9 runs (30 atoms): 627 to 1,019 s each on 8 vCPUs (AMD EPYC, Intel Xeon).", "search by a learned potential (OrbMol-v2) plus a model of solvation, 3 runs (10 to 20 atoms): 23 to 265 s each on 16 vCPUs (AMD EPYC, Intel Xeon).", "relaxation of the lowest candidates by B3LYP-D4 in C-PCM water, in PySCF (20 atoms): 352 s on 8 vCPUs (Intel Xeon).", "vibrations by B3LYP-D4 in C-PCM water, in PySCF, 2 runs (14 to 20 atoms): 105 to 428 s each on 16 vCPUs (AMD EPYC).", "relaxation of the lowest candidates by B3LYP-D4 in C-PCM water, in PySCF, 4 runs (2 to 14 atoms): 12 to 149 s each on 4 vCPUs (AMD EPYC, Intel Xeon).", "vibrations by B3LYP-D4 in C-PCM water, in PySCF, 3 runs (2 to 10 atoms): 7 to 75 s each on 4 vCPUs (AMD EPYC, Intel Xeon).", "search by a learned potential (OrbMol-v2) plus a model of solvation, 2 runs (2 to 8 atoms): 11 to 142 s each on 4 vCPUs (AMD EPYC).", "def2-TZVPD single points in PySCF, in four functionals in SMD water, and in ωB97M-V also in C-PCM and a vacuum, 5 runs (2 to 20 atoms): 11 to 483 s each on 4 vCPUs (AMD EPYC, Intel Xeon)."]}